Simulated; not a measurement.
{"formula": "GdYCu2O2Se2", "space_group": "P4mm", "property": "effective masses", "method": {"name": "r²SCAN without spin–orbit coupling or phonons, as the bare bands' conductivity masses, averaged over each edge's carriers at 300 K", "program": "The DFT code and BoltzTraP2 26.3.1", "known_error": "We have no test on magnets, whose masses depend strongly on the functional."}, "notes": ["A carrier's mass is the harmonic mean over directions.", "The distance to the next band is the least at one k-point, among the states within 0.1 eV of the edge.", "Spin–orbit coupling on its heavy atoms can change the masses markedly.", "The moments are held in their order, which a real crystal may have lost at 300 K. Another order, even of nearly the same energy, can halve or double a heavy mass.", "The remaining notes are on the crystal's structure and ground state.", "r²SCAN binds monovalent Cu in oxides too weakly against divalent Cu and the metal, by about 0.1 eV for each Cu atom in our test against measurement. So it makes Cu₂O unstable against CuO and Cu, though the real one is stable.", "The gap in r²SCAN is typically 20 to 30% too narrow, by our tests.", "r²SCAN can choose the wrong magnetic order, or give one to a crystal that really has none."], "values": {"electron_mass_mₑ": 0.31, "electron_masses_by_direction_mₑ": {"in the ab plane": 0.27, "along c": 0.44}, "electron_density_of_states_mass_mₑ": 0.3, "effective_density_of_conduction_states_at_300_K_per_cm3": 4.1e+18, "distance_to_the_next_conduction_band_of_its_spin_eV": 0.41, "hole_mass_mₑ": 0.87, "hole_masses_by_direction_mₑ": {"in the ab plane": 0.64, "along c": 3.1}, "hole_density_of_states_mass_mₑ": 2.4, "effective_density_of_valence_states_at_300_K_per_cm3": 9.6e+19, "distance_to_the_next_valence_band_of_its_spin_eV": 0.0}, "structure": {"cell": {"a": 3.89, "c": 8.74}, "sites": [["Gd", "1a", 0, 0, 0], ["Y", "1b", 0.5, 0.5, 0.26], ["Cu", "2c", 0.5, 0, 0.6313], ["O", "2c", 0.5, 0, 0.1339], ["Se", "1a", 0, 0, 0.4515], ["Se", "1b", 0.5, 0.5, 0.8115]], "relaxed_in": "r²SCAN", "starting_structure": "a calculated one from the Open Quantum Materials Database"}, "ground_state": {"method": "r²SCAN", "program": "dft", "energy_above_hull_meV_per_atom": 7, "magnetic_order": "antiferromagnetic"}, "notes_on_the_results": {"notes": ["Two bands of one spin meet at the valence top, to within 5 meV.", "The magnetic cell is twice as large as the crystal's primitive cell. That folds the bands, so the next band can be the same one, brought from another wavevector."]}, "run_times": {"this_property": ["r²SCAN single point with band energies, 6 runs (16 atoms, 150 k-points, spin-polarised): from 19 s (bands at 30 k-points) to 2.4 min (bands at 320 k-points) on 16 vCPUs, summing to 7.3 min.", "BoltzTraP2, band interpolation and Boltzmann transport (16 atoms, 8 bands, 619 irreducible k-points): 13 s on 4 vCPUs (Intel Xeon).", "Together these used 2.0 vCPU-hours."]}}